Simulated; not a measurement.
{"formula": "CaGeO3", "space_group": "C2/c", "property": "electric field gradients and quadrupole couplings", "method": {"name": "r²SCAN", "program": "dft", "known_error": "In our tests on 74 crystals, 83 quadrupole couplings of various elements lay typically 10% from the measured ones, and within 25% four times in five, though small ones can be far off."}, "notes": ["The gradients are for atoms at rest. Vzz is the tensor's principal value of largest size. A coupling is the size of eQVzz/h, for the isotope's tabulated quadrupole moment Q (Stone, IAEA, INDC(NDS)-0833, 2021). A site's number counts its element's sites in the structure's order.", "The remaining notes are on the crystal's structure and ground state.", "The gap in r²SCAN is typically 20 to 30% too narrow, by our tests."], "structure": {"cell": {"a": 11.96, "b": 6.927, "c": 10.952, "beta": 110.77}, "sites": [["Ca", "4c", 0.25, 0.25, 0], ["Ca", "8f", 0.0858, 0.2445, 0.4993], ["Ge", "4e", 0, 0.854, 0.25], ["Ge", "8f", 0.1345, 0.4468, 0.2451], ["O", "4e", 0, 0.3375, 0.25], ["O", "8f", 0.0534, 0.0539, 0.9045], ["O", "8f", 0.1223, 0.2953, 0.7483], ["O", "8f", 0.1249, 0.4043, 0.0869], ["O", "8f", 0.233, 0.3988, 0.3985]], "relaxed_in": "r²SCAN", "starting_structure": "a calculated one from the Alexandria database"}, "values": {"sites": {"Ca1": {"Vzz_1e21_V_per_m2": -4.76, "asymmetry": 0.41, "isotope": "43Ca", "quadrupole_coupling_size_MHz": 4.7, "highest_NQR_line_MHz": 0.989}, "Ca2": {"Vzz_1e21_V_per_m2": 2.65, "asymmetry": 0.38, "isotope": "43Ca", "quadrupole_coupling_size_MHz": 2.61, "highest_NQR_line_MHz": 0.552}, "Ge1": {"Vzz_1e21_V_per_m2": -16.6, "asymmetry": 0.19, "isotope": "73Ge", "quadrupole_coupling_size_MHz": 78.6, "highest_NQR_line_MHz": 13.1}, "Ge2": {"Vzz_1e21_V_per_m2": -15.9, "asymmetry": 0.14, "isotope": "73Ge", "quadrupole_coupling_size_MHz": 75.1, "highest_NQR_line_MHz": 12.5}, "O1": {"Vzz_1e21_V_per_m2": 9.11, "asymmetry": 0.59, "Vzz_axis": "along a", "isotope": "17O", "quadrupole_coupling_size_MHz": 5.64, "highest_NQR_line_MHz": 1.6}, "O2": {"Vzz_1e21_V_per_m2": 9.59, "asymmetry": 0.02, "Vzz_axis": "towards a neighbouring Ge", "isotope": "17O", "quadrupole_coupling_size_MHz": 5.94, "highest_NQR_line_MHz": 1.78}, "O3": {"Vzz_1e21_V_per_m2": 9.0, "asymmetry": 0.59, "Vzz_axis": "at 25° to its shortest bond (to Ge)", "isotope": "17O", "quadrupole_coupling_size_MHz": 5.57, "highest_NQR_line_MHz": 1.58}, "O4": {"Vzz_1e21_V_per_m2": 10.1, "asymmetry": 0.02, "Vzz_axis": "towards a neighbouring Ge", "isotope": "17O", "quadrupole_coupling_size_MHz": 6.28, "highest_NQR_line_MHz": 1.88}, "O5": {"Vzz_1e21_V_per_m2": 9.94, "asymmetry": 0.02, "Vzz_axis": "towards a neighbouring Ge", "isotope": "17O", "quadrupole_coupling_size_MHz": 6.15, "highest_NQR_line_MHz": 1.85}}}, "ground_state": {"method": "r²SCAN", "program": "dft", "energy_above_hull_meV_per_atom": 39, "magnetic_order": "none"}, "notes_on_the_results": {"notes": ["By Löwdin's projections, O2's p orbital along the axis of Vzz holds 1.53 electrons, and the two across it 1.77 each on average; O4's p orbital along the axis of Vzz holds 1.53 electrons, and the two across it 1.77 each on average; O5's p orbital along the axis of Vzz holds 1.52 electrons, and the two across it 1.77 each on average. These counts move charge from anions to cations, so they compare only between sites with like neighbours, and to about 0.03 electron. In our tests such counts followed large changes of a gradient, but not always those of about 10%.", "The remaining notes are on the crystal's structure and ground state.", "The crystal lies 39 meV per atom above another structure of this formula, one from the Materials Project in space group I4_1/a."]}, "run_times": {"this_property": ["r²SCAN single point with electric field gradients (30 atoms, 96 k-points): 12 s on 16 vCPUs (AMD EPYC).", "r²SCAN single point (30 atoms, 96 k-points): 20 s on 16 vCPUs (AMD EPYC).", "Together these used 8.5 vCPU-minutes."]}}